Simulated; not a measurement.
{"formula": "Y2ScRh3", "space_group": "Cmmm", "property": "plasma frequency and Fermi velocity", "method": {"name": "r²SCAN", "program": "The DFT code and BoltzTraP2 26.3.1", "known_error": "In our tests on 28 metals, its plasma frequencies missed the measured ones by 13% in the median and were mostly too high, most of all in the magnets Fe and FeSn, at 1.7 and 2.6 times the measured."}, "notes": ["BoltzTraP2 interpolated the bands from 15232 irreducible k-points. The sums over the Fermi surface are at 300 K, without spin–orbit coupling. The plasma frequency is Drude's, unscreened. All electrons are taken to have one mean free path λ, which isn't calculated. Correlations that make electrons heavier are left out."], "structure": {"cell": {"a": 4.745, "b": 14.201, "c": 3.35}, "sites": [["Y", "4i", 0, 0.3354, 0], ["Sc", "2a", 0, 0, 0], ["Rh", "2c", 0.5, 0, 0.5], ["Rh", "4j", 0, 0.1589, 0.5]], "relaxed_in": "r²SCAN", "starting_structure": "a calculated one from the Alexandria database"}, "values": {"plasma_frequency_eV": 4.51, "rms_fermi_velocity_1e5_m_per_s": 6.1, "resistivity_times_mean_free_path_1e-16_ohm_m2": 15.6, "lowest_plasma_frequency_eV": 4.03, "highest_plasma_frequency_eV": 4.79, "resistivity_times_mean_free_path_along_best_axis_1e-16_ohm_m2": 14.1, "resistivity_times_mean_free_path_along_worst_axis_1e-16_ohm_m2": 18.4}, "ground_state": {"method": "r²SCAN", "program": "dft", "energy_above_hull_meV_per_atom": 30, "magnetic_order": "none"}, "notes_on_the_results": {"notes": ["The plasma frequency is 4.79 eV along a, 4.66 along b and 4.03 along c, with a root mean square of 4.51. On their own k-mesh, these sums have 0.39 states per eV and atom at the Fermi level.", "The resistivity times λ is 14.1 × 10⁻¹⁶ Ω m² along a, 14.9 along b and 18.4 along c, with a harmonic mean of 15.6."]}, "run_times": {"this_property": ["r²SCAN single point with band energies (6 atoms, 384 k-points, bands at 126 k-points): 10 s on 4 vCPUs (AMD EPYC).", "r²SCAN single point with band energies, 22 runs (6 atoms, 384 k-points): from 6 s (bands at 312 k-points) to 22 s (bands at 1,400 k-points) on 16 vCPUs, summing to 4.7 min.", "BoltzTraP2, band interpolation and Boltzmann transport, 4 runs (6 atoms, 7 bands): from 8 s (126 irreducible k-points) to 38 s (2,106 irreducible k-points) on 4 vCPUs (AMD EPYC), summing to 78 s.", "BoltzTraP2, band interpolation and Boltzmann transport, 2 runs (6 atoms, 7 bands): 2.2 min (5,600 irreducible k-points) and 14 min (15,232 irreducible k-points) on 32 vCPUs.", "Together these used 9.9 vCPU-hours."]}}